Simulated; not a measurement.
{"formula": "TaRu3Si2", "space_group": "P4/mmm", "property": "Bader charges", "method": {"name": "r²SCAN, with Bader's analysis of the density", "program": "our DFT code", "known_error": "In our tests on over 100 crystals, our DFT code's and VASP's mean charges of an element differed by 0.01 e in the median, and by about 0.3 e at most, in perchlorates, where our DFT code's match a calculation with all the electrons."}, "notes": ["Sites are numbered by element in the order of the structure's list, and are given only where an element's atoms differ by 0.05 e or more.", "A Bader charge is not an oxidation state: in a salt it's usually smaller, and in an alloy it also counts how the atoms share the space.", "Our own script averages the atoms' charges, and gives any maximum of the density on a bond between two like atoms of a non-metal or metalloid to those atoms.", "Electrons between the atoms, as in an electride, count as an atom's unless the density has a maximum there.", "The values leave out spin–orbit coupling."], "values": {"mean_charges_e": {"Ta": 1.1, "Ru": -0.89, "Si": 0.78}, "charges_of_unlike_sites_e": {"Ru1": -0.72, "Ru2": -0.97}, "mean_basin_volumes_Å3": {"Ta": 13.6, "Ru": 15.9, "Si": 9.6}}, "structure": {"cell": {"a": 2.918, "c": 9.458}, "sites": [["Ta", "1a", 0, 0, 0], ["Ru", "1d", 0.5, 0.5, 0.5], ["Ru", "2h", 0.5, 0.5, 0.1968], ["Si", "2g", 0, 0, 0.3418]], "relaxed_in": "r²SCAN", "starting_structure": "a calculated one from the Alexandria database"}, "ground_state": {"method": "r²SCAN", "program": "our DFT code", "energy_above_hull_meV_per_atom": 36, "magnetic_order": "none"}, "run_times": {"this_property": ["Our DFT code, r²SCAN single point with Bader charges (6 atoms, 1,152 k-points): 17 s on 4 vCPUs (AMD EPYC)."]}}